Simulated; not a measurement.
{"formula": "Nb2SnC", "space_group": "P6_3/mmc", "property": "Raman spectrum", "method": {"name": "harmonic modes at Γ, from force constants by perturbation theory in r²SCAN", "program": "The DFT code, with our own scripts for the modes and their symmetries", "known_error": "In our tests on 8 metals, half of 23 measured Raman lines were met within 2.1%, but three were 13 to 15% off."}, "notes": ["The lines' areas aren't calculated.", "The k-points can move a metal's low modes far: in our tests a denser mesh raised one by half in one metal, and made a large imaginary one real in another.", "The values leave out spin–orbit coupling."], "caution": "Some of these results are doubtful; see the notes after them.", "values": {"lines_allowed_by_symmetry": 4, "strongest_line_cm-1": null, "strongest_line_percent_of_area": null, "strongest_line_efficiency_1e-9_per_cm_per_sr": null, "total_efficiency_1e-9_per_cm_per_sr": null, "lines": [{"frequency_cm-1": 78, "symmetry": "E2g", "kinetic_energy_and_motion": "Sn 98%"}, {"frequency_cm-1": 186, "symmetry": "E2g", "kinetic_energy_and_motion": "Nb 98%"}, {"frequency_cm-1": 192, "symmetry": "E1g", "kinetic_energy_and_motion": "Nb 100%"}, {"frequency_cm-1": 256, "symmetry": "A1g", "kinetic_energy_and_motion": "Nb 100%"}], "optical_modes_by_where_symmetry_allows_them": {"Raman": "A1g + E1g + 2E2g", "infrared": "2A2u + 2E1u", "neither Raman nor infrared": "2B1g + 2B2u + 2E2u"}}, "structure": {"cell": {"a": 3.265, "c": 13.789}, "sites": [["Nb", "4f", "1/3", "2/3", 0.5824], ["Sn", "2c", "1/3", "2/3", 0.25], ["C", "2a", 0, 0, 0]], "relaxed_in": "r²SCAN", "starting_structure": "a calculated one from the Materials Project"}, "ground_state": {"method": "r²SCAN", "program": "dft", "energy_above_hull_meV_per_atom": 0, "magnetic_order": "none"}, "notes_on_the_results": {"notes": ["In r²SCAN the crystal has no gap, so any laser would be in resonance.", "A separate calculation of its harmonic spectrum, by frozen waves, found no imaginary mode at its own wavevectors."]}, "run_times": {"this_property": ["r²SCAN DFPT Γ-point phonons with their ground state (8 atoms, 900 k-points): 3.2 min on 16 vCPUs (AMD EPYC)."]}}